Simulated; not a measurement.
{"material": "amorphous W₅₀N₃₀Si₂₀", "nominal_atomic_percent": {"N": 30, "Si": 20, "W": 50}, "how_its_cells_were_made": "The learned potential PET-MAD-S 1.6 cooled 6 melts of about 100 atoms (starting temperature 3500 to 3900 K) at 76 to 87 K/ps, with its pressure corrected to DFT's, to 45% of their starting temperature, and then to 300 K in a few ps. VASP, in r²SCAN at one k-point, without spin, then relaxed each glass's atoms and volume at 0 K. Springs keep nitrogen atoms from pairing while a cell is hot, so a real melt might lose that nitrogen as gas. So fast a quench leaves more disorder than a real glass has, and the composition may really crystallise or unmix. A quench can leave far fewer Si–N bonds than a sputtered film has.", "cell": "Number 5 of 6. One cell's values scatter about the glass's.", "atoms_in_the_cell": {"N": 30, "Si": 20, "W": 50}, "structure": {"method": "A learned potential's quench, relaxed in r²SCAN by VASP.", "cubic_cell_side_angstrom": 10.993, "positions_angstrom": {"N": [[3.97, 9.16, 9.43], [6.99, 8.71, 0.99], [2.96, 9.42, 5.19], [6.48, 7.36, 7.53], [10.38, 4.59, 8.21], [3.65, 7.11, 0.05], [0.74, 3.07, 6.48], [7.11, 4.06, 9.21], [8.89, 5.54, 6.48], [5.53, 2.66, 3.72], [1.33, 6.22, 5.89], [9.65, 2.03, 8.21], [4.91, 4.49, 10.83], [0.94, 0.02, 2.22], [3.71, 7.46, 6.96], [2.11, 5.69, 8.54], [5.57, 2.26, 1.18], [4.01, 4.16, 7.2], [0.27, 8.68, 5.27], [1.35, 8.52, 7.79], [4.22, 4.73, 2.71], [4.2, 5.88, 5.08], [1.62, 3.28, 3.85], [9.52, 8.1, 7.37], [7.32, 3.77, 5.03], [7.04, 2.21, 7.24], [7.06, 6.22, 4.11], [5.33, 2.04, 9.32], [9.37, 5.21, 2.41], [10.14, 4.2, 4.61]], "Si": [[1.64, 2.28, 9.61], [2.09, 6.99, 7.34], [1.8, 8.17, 2.39], [6.82, 6.31, 0.67], [4.26, 3.13, 5.8], [1.63, 5.85, 1.85], [0.22, 7.06, 4.76], [10.75, 0.79, 5.04], [8.38, 0.11, 4.13], [8.76, 1.36, 0.45], [4.47, 9.0, 2.39], [0.04, 7.23, 10.52], [8.36, 10.54, 9.82], [4.27, 1.4, 3.8], [2.85, 1.08, 7.54], [8.75, 8.5, 3.79], [10.92, 0.5, 10.0], [6.98, 10.27, 6.08], [8.77, 3.47, 1.93], [1.93, 3.65, 0.78]], "W": [[8.34, 10.07, 1.73], [8.6, 8.11, 10.79], [8.94, 2.62, 4.45], [9.03, 3.54, 9.21], [1.38, 9.99, 6.29], [10.11, 1.17, 2.5], [5.13, 4.09, 8.82], [10.42, 9.2, 8.84], [10.94, 9.72, 3.48], [3.19, 5.39, 10.32], [9.54, 9.6, 5.99], [10.86, 4.85, 6.32], [9.02, 5.86, 4.34], [2.14, 3.72, 7.74], [10.45, 7.07, 2.3], [1.98, 0.81, 0.67], [6.39, 1.75, 5.36], [4.53, 0.33, 1.46], [5.98, 10.3, 3.78], [6.38, 0.53, 8.13], [4.31, 10.78, 5.99], [4.12, 0.31, 9.51], [2.13, 1.98, 5.27], [4.29, 7.95, 4.86], [7.42, 4.2, 6.92], [8.75, 1.17, 6.63], [3.93, 6.64, 2.0], [6.82, 3.9, 0.21], [10.72, 2.78, 0.33], [0.39, 9.49, 0.64], [0.24, 4.15, 2.73], [5.28, 5.93, 6.85], [0.53, 4.89, 9.83], [9.25, 5.43, 0.32], [6.52, 1.02, 10.75], [4.06, 2.61, 10.93], [2.7, 10.46, 3.44], [0.37, 1.23, 7.47], [6.89, 7.86, 5.47], [3.16, 9.05, 0.28], [2.82, 4.87, 3.99], [6.56, 7.7, 2.75], [6.99, 1.75, 2.47], [7.11, 6.14, 9.21], [4.97, 8.88, 7.73], [1.89, 10.14, 8.98], [7.71, 8.87, 8.09], [9.53, 6.42, 8.38], [5.65, 4.75, 4.14], [5.95, 9.44, 10.4]]}}, "density": {"method": "The volume that VASP's r²SCAN gave after the learned potential's quench.", "known_error": "Against 31 measured amorphous metals it was 3% high on average, and its root-mean-square error in a change was 9%.", "g_per_cm3": 12.7}, "resistivity": {"method": "Calculated by the Kubo–Greenwood formula, in r²SCAN without spin, by our plane-wave PAW DFT code, at 500 eV on a shifted 3×3×3 mesh. The formula's delta function is broadened to a half-width of 0.1 eV at 1/e of its height. The conductivity is averaged over the axes. The structure is VASP's relaxed one, with no thermal motion, so the temperature enters only by the Fermi function. Spin–orbit coupling, localisation beyond the cell, and a real sample's impurities, voids and surfaces are left out.", "known_error": "It narrowly missed our bar on 93 measured amorphous metals with under 40% of Mn, Fe and Co. It was about 10% low on average, and the root-mean-square error of the logarithm was 26% (32% among films), against 53% for one constant. By a split made afterwards, the 71 that are based on transition metals give 21% against 28%, with 83% of clearly different pairs in the right order, where our bar is 85%. All ten that measure over 300 µΩ cm came out at 0.4 to 0.7 of that. Only one of the 93 held nitrogen, and none was a boride or phosphide of an early transition metal.", "cautions": ["Some of these results are doubtful; see the notes after them."], "at_300_k_microohm_cm": 283.0, "at_other_broadenings_microohm_cm": {"0.05 eV": 331.0, "0.2 eV": 258.0, "0.4 eV": 236.0}, "notes_on_the_results": {"cautions": ["In this cell, the program found no broadening at which the conductivity is level at 300 K.", "The ten checked alloys that were calculated at over 200 µΩ cm came out at 0.5 to 1.4 of their measured values, and mostly too low."]}}, "density_of_states": {"method": "Our sums over the same levels, in r²SCAN without spin, by our plane-wave PAW DFT code, each broadened by exp(−x²/s²) with s = 0.15 eV, and counting both spins.", "known_error": "It wasn't checked against measurements. A measured Sommerfeld coefficient is larger than the bare one, by the electrons' coupling to vibrations and spins.", "at_the_fermi_level_per_ev_and_atom": 0.38}, "run_times": ["r²SCAN ground state and Kubo–Greenwood sums in our DFT code (100 atoms): 168 s on 16 vCPUs (AMD EPYC)."]}